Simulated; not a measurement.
{"conductor": "Pt2Al3 (space group P-3m1)", "space_group": "P-3m1 (164)", "shape": "a free-standing (01-12) film", "atoms_in_the_bare_cut's_repeat": "Al15Pt10", "nominal_thickness_nm_at_r²SCAN's_lattice": 1.06, "series": ["The (01-12) films of Pt2Al3 (space group P-3m1)", "Conductors' bare films of about 1.15 nm in thickness"], "about": "The ballistic conductance counts the channels that are open along the current, with the atoms at rest. It's the most that this perfect periodic structure could pass, with ideal contacts, and isn't a resistivity: a real line conducts far less once it's longer than a mean free path, and roughness can scatter its surface's states most.", "method": "Plane-wave PAW DFT in VASP, in r²SCAN, PBEsol, RPBE and PBEsol+SOC, at 450 eV, with the datasets Al and Pt, about 15 Å of vacuum and no dipole correction. The structure is r²SCAN's, and in PBEsol and RPBE it's scaled evenly to that method's own bulk volume, without being relaxed again. PBEsol+SOC adds spin–orbit coupling to PBEsol's converged potential, without further self-consistency. The self-consistent run, which gives the work function, has a Gaussian smearing of 0.06 eV, and k-points that span 60 Å or more. In its fixed potential we took the bands and their slopes at 66 k-points in r²SCAN. Our own script then continued each level linearly across its cell of that mesh, found the chemical potential at 300 K, and averaged the number of open channels over the electrons' energies. The bulk's values are calculated likewise, along the same direction. The nominal thickness is that of a layer that holds the conductor's atoms at the bulk's mean volume for an atom. The excess energy is at 0 K, over as much of the bulk crystal as its atoms make. 1 fΩ m² is 10⁻¹⁵ Ω m², and one quantum is 77.5 µS.", "structure_found_by": "It's a flat cut through the crystal. It keeps r²SCAN's bulk lattice along its plane, in the shortest repeat. PBEsol relaxed all its atoms, both as cut and from a shaken start with no symmetry. The shaken one ended no lower, to within 8 meV, so r²SCAN then relaxed the other. Longer repeats and other packings weren't searched, so it needn't be the lowest form, and a real film might reconstruct or break up. r²SCAN's relaxation has 0.1 eV of smearing, and k-points that span 40 Å or more. With those it also tried a start with parallel moments and one with mixed signs. No moment of 0.1 μB stayed that lowers the cell by 3 meV, so the final runs start with no spin.", "tests": "Our sums gave free electrons' exact conductance within 1% in one, two and three dimensions, but they can miscount at a node or a small gap, usually upwards, unless the mesh there is very fine. Several metals' bulk conductances are within about 1% of those that a second code, our DFT code, gave by another method, and CoSi's and CuAl2's within 3%. A finer mesh moved most tested bulks' by at most about 1%. In seven films, of Cu, Ru, Mo, NiAl, MoP, CoSi and NbAs, a cutoff of 600 eV, 5 Å more vacuum, denser k-points or a finer mesh for the bands moved r²SCAN's conductance by at most 1.1%, its excess energy by 0.4% and its work function by 0.03 eV (0.7%). ", "lab_check": "The conductance hasn't been checked against measurements. The work functions missed our check, on 24 clean faces of ten elements, in films of 1.5 nm or more, against Derry, Kern and Worth's recommended values (as arXiv:1902.07811 quotes them). On average r²SCAN's were 0.28 eV (5.9%) off, PBEsol's 0.20 eV (4.2%) and RPBE's 0.41 eV (8.7%), mostly too low, where our mark was 5%. Their changes between faces were 38 to 43% off, against a mark of 35%, though about 89% had the right sign.", "results": {"r²SCAN": {"ballistic_conductance_along": {"[2-1-10]": {"in_quanta_of_2e2_over_h_per_nm_of_width": 6.52, "per_area_of_the_cross_section_per_fOhm_m2": 0.478, "the_bulk's_per_fOhm_m2": 0.484, "over_the_bulk's": 0.988, "quanta_with_the_chemical_potential_shifted_by_eV": {"-0.2": 7.77, "-0.1": 7.3, "+0.1": 6.27, "+0.2": 5.51}, "conductivity_over_the_bulk's_if_all_states_had_one_lifetime": 0.766}, "[01-1-1]": {"in_quanta_of_2e2_over_h_per_nm_of_width": 3.14, "per_area_of_the_cross_section_per_fOhm_m2": 0.23, "the_bulk's_per_fOhm_m2": 0.44, "over_the_bulk's": 0.523, "quanta_with_the_chemical_potential_shifted_by_eV": {"-0.2": 4.9, "-0.1": 3.69, "+0.1": 3.69, "+0.2": 3.98}, "conductivity_over_the_bulk's_if_all_states_had_one_lifetime": 0.271}}, "density_of_states_at_the_chemical_potential_per_eV_and_atom_of_the_conductor": 0.24, "the_bulk's_density_of_states": 0.167, "work_function_eV": 4.71, "excess_energy_eV_per_atom": 0.315, "excess_energy_per_nominal_surface_J_m2": 1.68}, "PBEsol": {"lengths_scaled_by": 0.9989, "ballistic_conductance_along": {"[2-1-10]": {"in_quanta_of_2e2_over_h_per_nm_of_width": 6.56, "per_area_of_the_cross_section_per_fOhm_m2": 0.482, "the_bulk's_per_fOhm_m2": 0.485, "over_the_bulk's": 0.992, "quanta_with_the_chemical_potential_shifted_by_eV": {"-0.2": 7.68, "-0.1": 7.2, "+0.1": 6.34, "+0.2": 5.41}, "conductivity_over_the_bulk's_if_all_states_had_one_lifetime": 0.753}, "[01-1-1]": {"in_quanta_of_2e2_over_h_per_nm_of_width": 3.36, "per_area_of_the_cross_section_per_fOhm_m2": 0.247, "the_bulk's_per_fOhm_m2": 0.446, "over_the_bulk's": 0.553, "quanta_with_the_chemical_potential_shifted_by_eV": {"-0.2": 4.8, "-0.1": 3.68, "+0.1": 3.85, "+0.2": 3.81}, "conductivity_over_the_bulk's_if_all_states_had_one_lifetime": 0.28}}, "density_of_states_at_the_chemical_potential_per_eV_and_atom_of_the_conductor": 0.272, "the_bulk's_density_of_states": 0.176, "work_function_eV": 4.68, "excess_energy_eV_per_atom": 0.319, "excess_energy_per_nominal_surface_J_m2": 1.7}, "RPBE": {"lengths_scaled_by": 1.0132, "ballistic_conductance_along": {"[2-1-10]": {"in_quanta_of_2e2_over_h_per_nm_of_width": 6.63, "per_area_of_the_cross_section_per_fOhm_m2": 0.48, "the_bulk's_per_fOhm_m2": 0.474, "over_the_bulk's": 1.01, "quanta_with_the_chemical_potential_shifted_by_eV": {"-0.2": 7.25, "-0.1": 6.95, "+0.1": 6.29, "+0.2": 5.46}, "conductivity_over_the_bulk's_if_all_states_had_one_lifetime": 0.757}, "[01-1-1]": {"in_quanta_of_2e2_over_h_per_nm_of_width": 3.12, "per_area_of_the_cross_section_per_fOhm_m2": 0.226, "the_bulk's_per_fOhm_m2": 0.434, "over_the_bulk's": 0.52, "quanta_with_the_chemical_potential_shifted_by_eV": {"-0.2": 5.22, "-0.1": 3.6, "+0.1": 3.75, "+0.2": 3.62}, "conductivity_over_the_bulk's_if_all_states_had_one_lifetime": 0.235}}, "density_of_states_at_the_chemical_potential_per_eV_and_atom_of_the_conductor": 0.294, "the_bulk's_density_of_states": 0.181, "work_function_eV": 4.49, "excess_energy_eV_per_atom": 0.261, "excess_energy_per_nominal_surface_J_m2": 1.35}, "PBEsol+SOC": {"lengths_scaled_by": 0.9989, "ballistic_conductance_along": {"[2-1-10]": {"in_quanta_of_2e2_over_h_per_nm_of_width": 6.24, "per_area_of_the_cross_section_per_fOhm_m2": 0.458, "the_bulk's_per_fOhm_m2": 0.478, "over_the_bulk's": 0.958, "quanta_with_the_chemical_potential_shifted_by_eV": {"-0.2": 7.41, "-0.1": 7.15, "+0.1": 5.95, "+0.2": 5.39}, "conductivity_over_the_bulk's_if_all_states_had_one_lifetime": 0.643}, "[01-1-1]": {"in_quanta_of_2e2_over_h_per_nm_of_width": 2.95, "per_area_of_the_cross_section_per_fOhm_m2": 0.216, "the_bulk's_per_fOhm_m2": 0.427, "over_the_bulk's": 0.507, "quanta_with_the_chemical_potential_shifted_by_eV": {"-0.2": 4.31, "-0.1": 3.21, "+0.1": 2.81, "+0.2": 2.75}, "conductivity_over_the_bulk's_if_all_states_had_one_lifetime": 0.206}}, "density_of_states_at_the_chemical_potential_per_eV_and_atom_of_the_conductor": 0.276, "the_bulk's_density_of_states": 0.178}}, "agreement_on_the_conductance_per_area": {"[2-1-10]": {"range_across_methods_as_percent_of_their_mean": 5, "it_is": "within 3% of the bulk's in at least one method"}, "[01-1-1]": {"range_across_methods_as_percent_of_their_mean": 13, "it_is": "below the bulk's in every method"}}, "inside_the_film": {"about": "In r²SCAN. The shares of the conductance along [2-1-10] weigh each state by its projections on the atoms' spheres, which favour d orbitals.", "layers": 15, "spacings_of_the_top_layers_in_the_bulk_and_here_A": [[0.083, 0.004], [0.083, 0.326], [1.948, 1.733]], "percent_of_the_conductance_by_layer_from_the_top": [["Al", 1.8], ["AlPt2", 19.1], ["Al", 2.1], ["Al", 1.2], ["AlPt2", 15.8], ["Al", 1.1], ["Al", 1.2], ["AlPt2", 15.4], ["Al", 1.2], ["Al", 1.1], ["AlPt2", 15.8], ["Al", 1.2], ["Al", 2.1], ["AlPt2", 19.1], ["Al", 1.8]]}, "structure_in_r²SCAN": {"repeat_A": [[4.2083, 0.0, 0.0], [0.0, 8.9475, 0.0]], "currents'_directions": {"[2-1-10]": [1.0, 0.0, 0.0], "[01-1-1]": [0.0, 1.0, 0.0]}, "atoms_A": [["Al", 2.104, 2.946, 7.544], ["Pt", 4.208, 7.673, 7.709], ["Al", 2.104, 0.152, 7.294], ["Pt", 4.208, 1.56, 7.641], ["Al", 2.104, 6.356, 7.874], ["Al", 4.208, 6.074, 9.607], ["Pt", 2.104, 1.502, 9.759], ["Al", 4.208, 3.043, 9.612], ["Pt", 2.104, 4.555, 9.597], ["Al", 4.208, 0.053, 9.832], ["Al", 2.104, 0.067, 11.779], ["Pt", 4.208, 4.495, 11.764], ["Al", 2.104, 5.979, 11.8], ["Pt", 4.208, 7.462, 11.836], ["Al", 2.104, 2.943, 11.821], ["Al", 4.208, 2.957, 13.768], ["Pt", 2.104, 7.403, 14.003], ["Al", 4.208, -0.033, 13.988], ["Pt", 2.104, 1.507, 13.841], ["Al", 4.208, 5.883, 13.993], ["Al", 2.104, 5.601, 15.726], ["Pt", 4.208, 1.449, 15.959], ["Al", 2.104, 2.857, 16.306], ["Pt", 4.208, 4.284, 15.891], ["Al", 2.104, 0.064, 16.056]]}, "run_times": ["r²SCAN relaxation of a bulk crystal, in VASP, 2 runs (5 atoms): 61 to 203 s each on 16 vCPUs (AMD EPYC, Intel Xeon).", "r²SCAN bands of a bulk crystal, in VASP (5 atoms): 246 s on 32 vCPUs (AMD EPYC).", "PBEsol relaxation of a bulk crystal, in VASP, 2 runs (5 atoms): 23 to 69 s each on 16 vCPUs (AMD EPYC).", "PBEsol bands of a bulk crystal, in VASP (5 atoms): 150 s on 32 vCPUs (Intel Xeon).", "RPBE relaxation of a bulk crystal, in VASP, 2 runs (5 atoms): 21 to 86 s each on 16 vCPUs (AMD EPYC).", "RPBE bands of a bulk crystal, in VASP (5 atoms): 104 s on 32 vCPUs (AMD EPYC).", "PBEsol bands with spin–orbit coupling of a bulk crystal, in VASP (5 atoms): 819 s on 32 vCPUs (AMD EPYC).", "PBEsol relaxation of a film, in VASP, 2 runs (25 atoms): 569 to 826 s each on 32 vCPUs (AMD EPYC).", "r²SCAN relaxation of a film, in VASP (25 atoms): 1,138 s on 32 vCPUs (AMD EPYC).", "r²SCAN single point of a film, in VASP, 2 runs (25 atoms): 817 to 838 s each on 32 vCPUs (AMD EPYC).", "r²SCAN bands of a film, in VASP (25 atoms): 1,446 s on 32 vCPUs (AMD EPYC).", "r²SCAN single point of a bulk crystal, in VASP (5 atoms): 388 s on 16 vCPUs (Intel Xeon).", "PBEsol bands of a film, in VASP (25 atoms): 702 s on 32 vCPUs (AMD EPYC).", "PBEsol single point of a bulk crystal, in VASP (5 atoms): 263 s on 16 vCPUs (AMD EPYC).", "RPBE bands of a film, in VASP (25 atoms): 665 s on 32 vCPUs (AMD EPYC).", "RPBE single point of a bulk crystal, in VASP (5 atoms): 156 s on 16 vCPUs (AMD EPYC).", "PBEsol bands with spin–orbit coupling of a film, in VASP (25 atoms): 2,128 s on 32 vCPUs (Intel Xeon)."]}